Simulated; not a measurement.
{"formula": "SrPd6Cu6", "space_group": "Immm", "property": "Bader charges", "method": {"name": "r²SCAN, with Bader's analysis of the density", "program": "our DFT code", "known_error": "In our tests on over 100 crystals, our DFT code's and VASP's mean charges of an element differed by 0.01 e in the median, and by about 0.3 e at most, in perchlorates, where our DFT code's match a calculation with all the electrons."}, "notes": ["Sites are numbered by element in the order of the structure's list, and are given only where an element's atoms differ by 0.05 e or more.", "A Bader charge is not an oxidation state: in a salt it's usually smaller, and in an alloy it also counts how the atoms share the space.", "Our own script averages the atoms' charges, and gives any maximum of the density on a bond between two like atoms of a non-metal or metalloid to those atoms.", "Electrons between the atoms, as in an electride, count as an atom's unless the density has a maximum there."], "values": {"mean_charges_e": {"Sr": 1.36, "Pd": -0.31, "Cu": 0.08}, "charges_of_unlike_sites_e": {"Pd1": -0.25, "Pd2": -0.4, "Pd3": -0.27}, "mean_basin_volumes_Å3": {"Sr": 15.9, "Pd": 17.0, "Cu": 12.0}}, "structure": {"cell": {"a": 4.953, "b": 8.673, "c": 8.835}, "sites": [["Sr", "2a", 0, 0, 0], ["Pd", "4g", 0, 0.3479, 0], ["Pd", "4h", 0, 0.297, 0.5], ["Pd", "4i", 0, 0, 0.3494], ["Cu", "4j", 0.5, 0, 0.2363], ["Cu", "8k", 0.25, 0.25, 0.25]], "relaxed_in": "r²SCAN", "starting_structure": "a calculated one from the Alexandria database"}, "ground_state": {"method": "r²SCAN", "program": "our DFT code", "energy_above_hull_meV_per_atom": 13, "magnetic_order": "none"}, "run_times": {"this_property": ["Our DFT code, r²SCAN single point with Bader charges (13 atoms, 500 k-points): 18 s on 16 vCPUs (AMD EPYC)."]}}